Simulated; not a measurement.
{"material": "HfO2 with uncompensated vacancies on 3.12% of the O sites, as a (001) film at 0% biaxial strain", "series": ["HfO2 with n uncompensated anion vacancies, in a cell of 32 formula units, as a (001) film at 0% strain: the number n changes", "Fluorite oxides with 2 uncompensated anion vacancies, in a cell of 32 formula units, as a (001) film at 0% strain: the host changes", "HfO2 with 2 uncompensated anion vacancies, in a cell of 32 formula units, as a (001) film: the strain changes"], "method": "Plane-wave PAW DFT in our DFT code, with static nuclei, in a neutral periodic cell of 32 formula units, Hf32O62. Structures were searched with the learned potential PET-MAD, which also proposed the steps, and relaxed on r²SCAN+rVV10's forces at the k-point (¼, ¼, ¼). Values in r²SCAN, PBEsol and LDA are each relaxed again in that functional, on its own lattice, and HSE06's are single points on the r²SCAN+rVV10 structures. Energies, gaps and charges are taken on four k-points that include Γ, after a search for lower electronic states, which also tries spin in the main method, and in the others if the gap is narrow. A gap is between the last filled and the first empty level there, a defect's included. The smooth cutoff is centred at 570 eV, or 510 eV in HSE06. The film is a bulk cell with no surfaces, whose plane is held at this strain from the same composition's stress-free polar phase (positive is tensile). It can stretch and shear out of that plane. The polar phase's long axis is a, its polar and spacer layers alternate along b, and its polar axis is c. Space groups are those of the pure oxides. The starting state was tested for a plateau by relaxing its atoms further, towards 0.001 eV/Å, and then its cell if they moved, and any fall of over 0.5 meV per formula unit was kept. The reversed states and any minimum on a route weren't tested so. Coordinations are Hoppe's effective ones, with their weighted bond lengths. The dopants' and vacancies' sites aren't searched again in the reversed state, so it can differ in energy. Uniform reversal is a climbing elastic band on which the rows of anions along c are held in step, as is the ions' net shift along a and b. The atoms are otherwise free. A barrier is its top over the starting state. That top wasn't tested for a second unstable direction, so a lower way may lie beside it. The polarisation is half the charge that a reversal moves along c, by Berry phases. Those phases, and the images' and the reversed state's energies, are at (¼, ¼, ¼). The steepest slope is the field along c at which the band's own path would run downhill throughout. Nothing is relaxed in a field, so it only estimates the intrinsic coercive field. Real films switch by nuclei and moving walls, at lower fields. The free path holds no atoms, and its barrier depends on the cell's size. It was searched with PET-MAD, on which its way between the saddles rests. The other methods have only the saddle that is highest in the main one. PET-MAD would relax an uncompensated vacancy as a charged one, so it searched with those filled, and DFT refined the summits with them empty. So a path that begins at such a vacancy wasn't looked for.", "known_errors": ["The checks against measurements give mean differences, for r²SCAN+rVV10 unless another method is named. Our marks were set beforehand. A value's is in brackets, and changes between compositions or stresses have to be within 50% of their size, with 80% going the right way.", "The polarisation by the tetragonal route, against spontaneous ones inferred from Y-doped HfO2 films: 12% off on 3 values (mark 20%). This met our marks.", "That polarisation, against √3 times the remanent one of (111) HfO2 films with Ce, Y or Zr: 2.1 times as large on 5 values (mark 20%); the changes are 46% off; 2 of 2 go the right way. This missed our marks. A remanent value counts only the part of a film that is polar and switches.", "The steepest slope of a uniform reversal's energy against its polarisation, on the route where it's least, against the coercive fields along c of (111) HfO2 films with Ce, Y or Zr: 7.7 times as large on 5 values (mark 50%). This missed our marks. Films switch by nuclei and moving walls.", "Barriers have no measured values. Other dopants weren't checked, nor the effects of vacancies or strain.", "VASP's r²SCAN+rVV10 differs by 4% on 22 barriers (of 74 meV per formula unit on average).", "In undoped crystals, on 24 barriers (of 106 meV per formula unit on average), the differences from the RPA are 5% for r²SCAN+rVV10, 7% for r²SCAN, 5% for PBEsol, 9% for LDA and 12% for HSE06.", "The free path is searched twice, the second time harder, and the lower sound one is kept. ", "Our DFT code warns that the Berry phases' mesh is coarse, but 2×2×4 k-points changed 15 polarisations by 0.3% at most.", "Another quasi-random arrangement of the dopants changed 48 uniform barriers by 11% on average, and 37 meV per formula unit at most."], "doubts": ["Some of these results are doubtful; see the notes after them."], "starting_state": {"r²SCAN+rVV10": {"a_b_c_A": [5.23, 5.015, 5.025], "volume_per_cation_site_A3": 32.95, "by_element": {"Hf": {"coordination": 6.6, "bond_A": 2.129, "bader_charge_e": 2.65}, "O": {"coordination": 3.4, "bond_A": 2.128, "bader_charge_e": -1.37}}, "mean_anion_shifts_from_fluorite_A": {"tetragonal_along_a": 0.36, "polar_along_c": 0.302, "antipolar_along_c": 0.3}, "mean_stress_in_the_plane_GPa": 0.0}, "gap_eV": {"r²SCAN+rVV10": 1.59, "HSE06": 2.17}}, "uniform_reversal": {"by the tetragonal structure": {"motion": "The threefold oxygens go back through their fluorite sites, and the same layers end polar.", "barrier_meV_per_formula_unit": {"r²SCAN+rVV10": 82.9, "PBEsol": 78.8, "LDA": 79.4, "HSE06": 76.5}, "polarisation_uC_per_cm2": {"r²SCAN+rVV10": 55.2, "r²SCAN": 53.2, "PBEsol": 55.8, "LDA": 58.3}, "steepest_slope_as_a_field_there_and_back_MV_per_cm": {"r²SCAN+rVV10": [18.7, 18.7], "PBEsol": [17.7, 17.6], "LDA": [18.9, 18.5]}, "reversed_state's_energy_meV_per_formula_unit": {"r²SCAN+rVV10": 0.0, "r²SCAN": 0.0, "PBEsol": 0.0, "LDA": 0.0}, "no_field": "In r²SCAN the band takes another way, or is too irregular for one.", "r²SCAN+rVV10": {"tetragonal_minimum": "yes", "anions'_mean_travel_against_the_cations_A": 0.603, "effective_charge_of_an_anion_over_that_travel_e": -1.94, "images": {"charge_switched_uC_per_cm2": [0.0, 7.0, 13.8, 20.9, 28.8, 37.1, 55.3, 73.6, 81.7, 89.3, 96.4, 103.5, 110.5], "energy_meV_per_formula_unit": [0.0, 9.9, 33.8, 59.7, 77.6, 82.9, 78.4, 82.9, 77.6, 60.5, 34.6, 10.0, 0.0], "largest_force_left_eV_per_A": 0.06}}, "top": {"r²SCAN+rVV10": {"a_b_c_A": [5.23, 5.015, 5.048], "angles_deg": [89.9, 90.6, 90.0], "volume_per_cation_site_A3": 33.1, "by_element": {"Hf": {"coordination": 6.1, "bond_A": 2.122, "bader_charge_e": 2.66}, "O": {"coordination": 3.2, "bond_A": 2.122, "bader_charge_e": -1.37}}, "mean_anion_shifts_from_fluorite_A": {"tetragonal_along_a": 0.299, "polar_along_c": 0.091, "antipolar_along_c": 0.065}, "mean_stress_in_the_plane_GPa": 0.0}, "gap_eV": {"r²SCAN+rVV10": 1.72, "HSE06": 2.32}}}, "with the layers changing roles": {"motion": "The spacer layers turn polar as the polar ones turn into spacers. Halfway is the Pbcn structure, or the tetragonal one where the antipolar shift vanishes.", "barrier_meV_per_formula_unit": {"r²SCAN+rVV10": 84.0, "LDA": 80.3, "HSE06": 77.5}, "polarisation_uC_per_cm2": {"r²SCAN+rVV10": 54.6, "r²SCAN": 52.5, "PBEsol": 55.2, "LDA": 57.8}, "steepest_slope_as_a_field_there_and_back_MV_per_cm": {"r²SCAN+rVV10": [18.6, 15.3], "LDA": [18.6, 15.5]}, "reversed_state's_energy_meV_per_formula_unit": {"r²SCAN+rVV10": 14.7, "r²SCAN": 14.8, "PBEsol": 13.1, "LDA": 11.8}, "no_field": "In r²SCAN and PBEsol the band takes another way, or is too irregular for one.", "antipolar_shift_near_halfway_A": {"r²SCAN+rVV10": 0.01, "r²SCAN": 0.0, "PBEsol": 0.23, "LDA": 0.0}, "r²SCAN+rVV10": {"anions'_mean_travel_against_the_cations_A": 0.577, "effective_charge_of_an_anion_over_that_travel_e": -2.01, "images": {"charge_switched_uC_per_cm2": [0.0, 3.2, 6.7, 10.3, 14.0, 18.0, 22.1, 26.5, 31.3, 36.5, 42.8, 49.5, 56.3, 63.0, 71.0, 75.2, 80.3, 84.9, 89.2, 93.4, 97.3, 101.2, 105.2, 109.1], "energy_meV_per_formula_unit": [0.0, 2.1, 9.0, 20.2, 34.2, 49.3, 63.0, 74.2, 81.2, 84.0, 83.4, 81.2, 80.3, 81.9, 83.2, 82.5, 78.6, 71.1, 60.5, 48.1, 35.7, 24.9, 17.5, 14.7], "largest_force_left_eV_per_A": 0.08}}, "top": {"r²SCAN+rVV10": {"a_b_c_A": [5.23, 5.015, 5.047], "angles_deg": [90.0, 90.5, 90.0], "volume_per_cation_site_A3": 33.09, "by_element": {"Hf": {"coordination": 6.1, "bond_A": 2.122, "bader_charge_e": 2.66}, "O": {"coordination": 3.2, "bond_A": 2.122, "bader_charge_e": -1.37}}, "mean_anion_shifts_from_fluorite_A": {"tetragonal_along_a": 0.298, "polar_along_c": 0.094, "antipolar_along_c": 0.068}, "mean_stress_in_the_plane_GPa": -0.1}, "gap_eV": {"r²SCAN+rVV10": 1.73, "HSE06": 2.33}}}, "across the cation planes": {"motion": "The threefold oxygens go on through a plane of cations, by the Pbcm structure. That moves charge the opposite way to the other two routes.", "barrier_meV_per_formula_unit": {"r²SCAN+rVV10": 148.1, "r²SCAN": 164.8, "PBEsol": 148.5, "LDA": 139.6, "HSE06": 183.2}, "polarisation_uC_per_cm2": {"r²SCAN+rVV10": 66.9, "r²SCAN": 68.3, "PBEsol": 66.5, "LDA": 66.0}, "steepest_slope_as_a_field_there_and_back_MV_per_cm": {"r²SCAN+rVV10": [16.2, 16.2], "r²SCAN": [17.4, 17.4], "PBEsol": [16.4, 16.5], "LDA": [16.3, 16.3]}, "reversed_state's_energy_meV_per_formula_unit": {"r²SCAN+rVV10": 0.0, "r²SCAN": 0.0, "PBEsol": 0.0, "LDA": 0.0}, "r²SCAN+rVV10": {"anions'_mean_travel_against_the_cations_A": 0.693, "effective_charge_of_an_anion_over_that_travel_e": -2.05, "images": {"charge_switched_uC_per_cm2": [0.0, 7.6, 18.3, 32.4, 49.0, 66.9, 84.7, 101.3, 115.5, 126.2, 133.8], "energy_meV_per_formula_unit": [0.0, 9.4, 40.3, 86.7, 130.0, 147.9, 130.2, 87.1, 40.4, 9.4, 0.0], "largest_force_left_eV_per_A": 0.07}}, "top": {"r²SCAN+rVV10": {"a_b_c_A": [5.23, 5.015, 4.858], "volume_per_cation_site_A3": 31.85, "by_element": {"Hf": {"coordination": 6.0, "bond_A": 2.115, "bader_charge_e": 2.64}, "O": {"coordination": 3.1, "bond_A": 2.104, "bader_charge_e": -1.36}}, "mean_anion_shifts_from_fluorite_A": {"tetragonal_along_a": 0.388, "polar_along_c": 0.627, "antipolar_along_c": 0.627}, "mean_stress_in_the_plane_GPa": -0.7}, "gap_eV": {"r²SCAN+rVV10": 2.11, "HSE06": 2.68}}}}, "easiest_uniform_route": {"r²SCAN+rVV10": "by the tetragonal structure or with the layers changing roles (within 2 meV)", "LDA": "by the tetragonal structure or with the layers changing roles (within 2 meV)", "HSE06": "by the tetragonal structure or with the layers changing roles (within 2 meV)"}, "lowest_free_path_found": {"search": "PET-MAD relaxed 14 paths, towards 3 reversed states. The one that was kept, by its r²SCAN+rVV10 top, began as the route across the cation planes, taken by single rows of oxygen. It has 8 high summits in PET-MAD, of which r²SCAN+rVV10 refined 4.", "barrier_meV_per_formula_unit": {"r²SCAN+rVV10": 39.6, "r²SCAN": 40.4, "PBEsol": 36.5, "LDA": 38.1, "HSE06": 43.2}, "PET-MAD": {"deepest_well_on_the_way_under_both_polar_states_meV_per_formula_unit": 15}, "r²SCAN+rVV10": {"barrier_eV_per_cell": 1.27, "barrier_over_the_lowest_uniform_one": 0.48, "rows_of_oxygen_at_the_top": {"under a fifth of the way": 4, "on their way": 4, "over four fifths of the way": 0}}, "top": {"r²SCAN+rVV10": {"a_b_c_A": [5.23, 5.015, 5.029], "angles_deg": [87.4, 90.1, 90.0], "volume_per_cation_site_A3": 32.94, "by_element": {"Hf": {"coordination": 6.5, "bond_A": 2.126, "bader_charge_e": 2.65}, "O": {"coordination": 3.4, "bond_A": 2.123, "bader_charge_e": -1.36}}, "mean_anion_shifts_from_fluorite_A": {"tetragonal_along_a": 0.356, "polar_along_c": 0.426, "antipolar_along_c": 0.435}, "mean_stress_in_the_plane_GPa": 0.4}, "gap_eV": {"r²SCAN+rVV10": 1.6, "HSE06": 2.18}}}, "changes": {"from": "HfO2 with uncompensated vacancies on 3.12% of the O sites, stress-free", "the barrier to uniform reversal by the tetragonal structure, in meV per formula unit": {"r²SCAN+rVV10": 2.5, "PBEsol": 2.7, "LDA": 4.0, "HSE06": 2.3, "methods_agree_on_the_sign": "yes among these, but there is no value in r²SCAN"}, "the barrier to uniform reversal with the layers changing roles, in meV per formula unit": "Not compared, as the two cases' bands pass by different structures halfway.", "the barrier to uniform reversal across the cation planes, in meV per formula unit": {"r²SCAN+rVV10": 1.7, "r²SCAN": 1.6, "PBEsol": 1.6, "LDA": 2.5, "HSE06": 1.8, "methods_agree_on_the_sign": "too close to tell"}, "the barrier on the lowest free path found, in meV per formula unit": {"methods_agree_on_the_sign": "yes", "note": "In the other case the free path's top may not be its true saddle."}, "the polarisation that reverses by the tetragonal structure, in μC/cm²": {"r²SCAN+rVV10": -0.1, "r²SCAN": 0.0, "PBEsol": 0.0, "LDA": 0.0, "methods_agree_on_the_sign": "too close to tell"}, "the polarisation that reverses across the cation planes, in μC/cm²": {"r²SCAN+rVV10": 0.0, "r²SCAN": 0.0, "PBEsol": 0.0, "LDA": 0.0, "methods_agree_on_the_sign": "too close to tell"}}, "r²SCAN+rVV10_structure_at_the_top_by_the_tetragonal_structure": {"cell_A": [[10.46, 0.0, 0.0], [0.0, 10.03, 0.0], [-0.098, 0.014, 10.095]], "fractional_positions": {"Hf": "0.0032 0.0000 0.0115; 0.0062 0.0026 0.5129; 0.9924 0.2529 0.2675; 0.9965 0.2522 0.7627; 0.0070 0.5031 0.0098; 0.0065 0.5063 0.5142; 0.9943 0.7479 0.2645; 0.9968 0.7494 0.7616; 0.2391 0.0047 0.2597; 0.2470 0.0007 0.7640; 0.2461 0.2469 0.0179; 0.2592 0.2471 0.5099; 0.2470 0.5009 0.2645; 0.2491 0.5012 0.7630; 0.2567 0.7495 0.0123; 0.2604 0.7472 0.5130; 0.4937 0.0091 0.0230; 0.5077 0.0042 0.5117; 0.4906 0.2422 0.2570; 0.4950 0.2485 0.7684; 0.5027 0.5006 0.0158; 0.5066 0.5008 0.5134; 0.4989 0.7514 0.2638; 0.4984 0.7516 0.7677; 0.7478 0.0008 0.2630; 0.7439 0.9969 0.7641; 0.7569 0.2439 0.0134; 0.7552 0.2473 0.5157; 0.7444 0.5016 0.2658; 0.7423 0.4976 0.7663; 0.7555 0.7443 0.0109; 0.7535 0.7479 0.5144", "O": "0.1027 0.1280 0.3834; 0.1518 0.1342 0.6410; 0.0983 0.1379 0.8999; 0.0943 0.3728 0.1448; 0.1564 0.3818 0.4000; 0.0926 0.3879 0.6530; 0.1548 0.3889 0.9005; 0.1502 0.6301 0.1413; 0.1042 0.6305 0.3901; 0.1511 0.6341 0.6418; 0.1029 0.6363 0.8930; 0.0913 0.8903 0.1588; 0.1587 0.8846 0.4087; 0.0922 0.8902 0.6587; 0.1567 0.8887 0.9065; 0.3539 0.1170 0.3842; 0.4005 0.1179 0.6416; 0.3478 0.1203 0.8986; 0.3424 0.3630 0.1538; 0.4091 0.3623 0.4038; 0.3422 0.3647 0.6516; 0.4033 0.3700 0.9006; 0.3987 0.6235 0.1410; 0.3533 0.6151 0.3913; 0.4030 0.6190 0.6423; 0.3519 0.6224 0.8913; 0.3452 0.8778 0.1499; 0.4117 0.8603 0.4085; 0.3425 0.8642 0.6575; 0.4061 0.8684 0.9042; 0.6445 0.1327 0.1422; 0.6025 0.1351 0.3913; 0.6504 0.1286 0.6414; 0.5981 0.1226 0.8916; 0.5886 0.3886 0.1611; 0.6628 0.3928 0.4139; 0.5909 0.3828 0.6577; 0.6538 0.3767 0.9057; 0.6497 0.6332 0.1420; 0.6021 0.6337 0.3917; 0.6521 0.6287 0.6415; 0.6014 0.6225 0.8908; 0.5928 0.8873 0.1516; 0.6588 0.8862 0.4005; 0.5940 0.8808 0.6472; 0.6557 0.8703 0.8927; 0.9045 0.1189 0.1420; 0.8518 0.1223 0.3907; 0.9022 0.1207 0.6409; 0.8493 0.1134 0.8927; 0.8381 0.3617 0.1582; 0.9079 0.3693 0.4067; 0.8422 0.3642 0.6581; 0.9057 0.3617 0.9074; 0.9011 0.6157 0.1423; 0.8531 0.6236 0.3903; 0.9000 0.6200 0.6408; 0.8529 0.6137 0.8922; 0.8421 0.8650 0.1501; 0.9070 0.8702 0.3994; 0.8447 0.8675 0.6501; 0.9064 0.8617 0.9018"}}, "notes_on_the_results": {"doubts": ["In r²SCAN the band by the tetragonal structure settled on another way than in r²SCAN+rVV10, so its top (79.1 meV per formula unit) isn't counted as this route's barrier.", "In PBEsol, the top of the route with the layers changing roles didn't settle, so it has no value there.", "In r²SCAN the band with the layers changing roles settled on another way than in r²SCAN+rVV10, so its top (81.5 meV per formula unit) isn't counted as this route's barrier.", "In PBEsol the band with the layers changing roles settled on another way than in r²SCAN+rVV10, so its top isn't counted as this route's barrier."]}, "run_times": ["tighter r²SCAN+rVV10 relaxations of the phases in our DFT code, 7 runs (94 atoms): 65 to 198 s each on 8 vCPUs (AMD EPYC, Intel Xeon).", "one route's r²SCAN+rVV10 relaxations and elastic bands in our DFT code, with starts and steps from PET-MAD, 3 runs (94 atoms): 2,030 to 4,375 s each on 8 vCPUs (AMD EPYC, Intel Xeon).", "a search for paths with PET-MAD, and its r²SCAN+rVV10 saddles in our DFT code, 2 runs (94 atoms): 1,155 to 1,311 s each on 16 vCPUs (AMD EPYC, Intel Xeon).", "r²SCAN+rVV10 single points in our DFT code, with a search for lower electronic states and Bader charges (94 atoms): 6,146 s on 8 vCPUs (Intel Xeon).", "the phases, bands and saddle relaxed again in r²SCAN, in our DFT code, with steps from PET-MAD (94 atoms): 13,691 s on 8 vCPUs (AMD EPYC).", "tighter r²SCAN relaxations of the phases in our DFT code (94 atoms): 696 s on 8 vCPUs (Intel Xeon).", "r²SCAN single points in our DFT code, with a search for lower electronic states (94 atoms): 1,067 s on 8 vCPUs (AMD EPYC).", "the phases, bands and saddle relaxed again in PBEsol, in our DFT code, with steps from PET-MAD (94 atoms): 9,481 s on 8 vCPUs (Intel Xeon).", "tighter PBEsol relaxations of the phases in our DFT code (94 atoms): 249 s on 8 vCPUs (Intel Xeon).", "PBEsol single points in our DFT code, with a search for lower electronic states (94 atoms): 230 s on 8 vCPUs (AMD EPYC).", "the phases, bands and saddle relaxed again in LDA, in our DFT code, with steps from PET-MAD (94 atoms): 3,878 s on 8 vCPUs (Intel Xeon).", "tighter LDA relaxations of the phases in our DFT code (94 atoms): 201 s on 8 vCPUs (AMD EPYC).", "LDA single points in our DFT code, with a search for lower electronic states (94 atoms): 267 s on 8 vCPUs (Intel Xeon).", "HSE06 single points in our DFT code, with a search for lower electronic states (94 atoms): 18,695 s on 16 vCPUs (Intel Xeon).", "r²SCAN+rVV10 single points in our DFT code, with a search for lower electronic states and Berry phases (94 atoms): 7,319 s on 8 vCPUs (Intel Xeon).", "r²SCAN single points in our DFT code, with a search for lower electronic states and Berry phases (94 atoms): 5,448 s on 8 vCPUs (Intel Xeon).", "PBEsol single points in our DFT code, with a search for lower electronic states and Berry phases (94 atoms): 994 s on 8 vCPUs (Intel Xeon).", "LDA single points in our DFT code, with a search for lower electronic states and Berry phases (94 atoms): 634 s on 8 vCPUs (AMD EPYC)."]}